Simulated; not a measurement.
{"title": "Al dissolved in W₂C", "series": ["Al in conducting carbides, between the sites", "Al in conducting carbides, on a metal's site", "Al in conducting carbides, on a non-metal's site", "Guests in W₂C, between the sites", "Guests in W₂C, on the C site", "Guests in W₂C, on the W site"], "method": "Plane-wave PAW DFT in our DFT code, in a neutral periodic cell of the ideal crystal, of fixed size, at 0 K, with no zero-point energy or spin–orbit coupling. The learned potential PET-OMat-S 1.0 proposed starting structures, and gives none of the values. r²SCAN relaxed them with quicker settings: a 2×2×2 k-mesh, a smearing of 0.2 eV, coarser grids, larger cores for a host's late metals, and plane waves that fade out around 390 eV. r²SCAN's energies are single points at those structures, on a 6×6×6 mesh (interpolated from a coarser one) with that cutoff at 390 eV and a search for lower electronic and magnetic states, and are extrapolated from a smearing of 0.1 eV to none. PBEsol, RPBE and optB86b-vdW gave single points on the coarse mesh, with spin only where r²SCAN has moments and with those structures stretched to each one's own lattice, and take r²SCAN's correction for the mesh.", "definitions": "A solution energy is that of putting one guest atom in the crystal, and is positive where that costs energy. The guest comes from face-centred cubic Al. A removed host atom goes to a reservoir at either of two limits. Each is where the host meets that pure element (body-centred cubic W; diamond) or, if that comes first, where the other element's vacancies cost nothing. Each method has its own limits, which are named as in r²SCAN. These are outer bounds, which ignore antisites, the host's other compounds and any that the guest would form. A relaxation volume is by how much the defect would swell the crystal at a fixed shape (which the bulk modulus also assumes), from the cell's pressure. The strain energy is roughly what that swelling would take off the solution energy, and hasn't been taken off. A route's highest saddle includes the making of any vacancy, and so is its activation energy in equilibrium, along its easiest direction. Routes and sites that aren't listed aren't compared, and may be lower.", "known_errors": "These solution energies haven't been checked against measurements. Interstitials' barriers in compounds haven't been checked against measurements. In compounds, activation energies were on average 51% off the measured ones, and 9 of 10 were too high. That misses our mark for the values. In tests, a final mesh 1.6 times as dense moved 9 solution energies by 0.03 eV on average (0.9% of their size, and 0.06 eV at most). Cells of twice the size moved 15 solution energies by 0.05 eV on average (1.4% of their size, and 0.19 eV at most). VASP in our DFT code's place moved 9 solution energies by 0.01 eV on average (0.3% of their size, and 0.03 eV at most).", "host": {"name": "W₂C", "structure": "ε-Fe₂N type, a hexagonal metal with half its octahedral holes filled", "space_group": "P-31m (162)", "r²SCAN lattice constants, Å": [5.226, 5.226, 4.745], "r²SCAN bulk modulus, GPa": 352, "supercell": "108 sites, at least 11.48 Å from their images", "formation energy, eV per atom": {"r²SCAN": -0.03, "PBEsol": -0.08, "RPBE": -0.05, "optB86b-vdW": -0.07}, "r²SCAN mean Bader charges, e": {"W": 0.89, "C": -1.78}, "r²SCAN chemical potentials, in eV from the pure elements'": {"W-rich": {"W": 0.0, "C": -0.08}, "C-rich": {"W": -0.04, "C": 0.0}}}, "sites": {"on the W site": {"solution energy, eV": {"against pure W": {"r²SCAN": 0.09, "PBEsol": 0.26, "RPBE": 0.21, "optB86b-vdW": 0.22}, "W-rich": {"r²SCAN": 0.09, "PBEsol": 0.25, "RPBE": 0.18, "optB86b-vdW": 0.2}, "C-rich": {"r²SCAN": 0.05, "PBEsol": 0.14, "RPBE": 0.13, "optB86b-vdW": 0.12}}, "agreement": "r²SCAN, PBEsol, RPBE and optB86b-vdW put its value against pure W from 0.09 to 0.26 eV, a spread of 189% of r²SCAN's value.", "in r²SCAN": {"guest's nearest atoms' distances, Å": {"C": [2.1, 2.1, 2.1]}, "guest's Bader charge, e": 2.21, "guest's Bader volume, Å³": 4.9, "guest's moment, μB": 0.0, "relaxation volume, Å³": -1.3, "those distances in the perfect crystal, Å": {"C": [2.1, 2.12, 2.12]}, "guest's distance from the site, Å": 0.14, "largest move of a host atom, Å": 0.06, "strain energy of the fixed cell, eV": 0.0, "atoms around the guest (x y z from it, Å)": "C 1.68 -0.09 -1.26; C -0.91 1.41 -1.26; C -0.92 -1.59 1.03; W 0.84 1.46 2.26; W -1.77 -0.10 2.23; W 0.80 -1.59 2.23; W 2.57 1.41 -0.10; W -0.06 2.93 -0.10; W 0.83 1.44 -2.47; W -2.69 1.46 -0.12; W -1.77 -0.04 -2.50; W 2.61 -1.60 -0.12; W 0.85 -1.55 -2.50; W -0.04 -3.14 -0.08; W -2.70 -1.60 -0.07"}}, "on the C site": {"solution energy, eV": {"against pure C": {"r²SCAN": 4.44, "PBEsol": 4.74, "RPBE": 4.47, "optB86b-vdW": 4.48}, "W-rich": {"r²SCAN": 4.36, "PBEsol": 4.53, "RPBE": 4.37, "optB86b-vdW": 4.32}, "C-rich": {"r²SCAN": 4.44, "PBEsol": 4.74, "RPBE": 4.47, "optB86b-vdW": 4.48}}, "agreement": "r²SCAN, PBEsol, RPBE and optB86b-vdW put its value against pure C from 4.44 to 4.74 eV, a spread of 7% of r²SCAN's value.", "in r²SCAN": {"guest's nearest atoms' distances, Å": {"W": [2.33, 2.33, 2.33, 2.8, 2.8, 2.8, 2.94, 2.94, 2.94]}, "guest's Bader charge, e": 1.82, "guest's Bader volume, Å³": 5.6, "guest's moment, μB": 0.0, "relaxation volume, Å³": 11.6, "those distances in the perfect crystal, Å": {"W": [2.1, 2.1, 2.1, 2.1, 2.1, 2.1]}, "guest's distance from the site, Å": 1.18, "largest move of a host atom, Å": 0.61, "strain energy of the fixed cell, eV": 0.11, "atoms around the guest (x y z from it, Å)": "W 1.16 2.01 0.15; W -2.33 0.00 0.15; W 1.16 -2.01 0.15; W -0.82 1.42 2.28; W -0.82 -1.42 2.28; W 1.63 0.00 2.28; W -0.88 1.53 -2.35; W -0.88 -1.53 -2.35; W 1.77 0.00 -2.35; C -2.67 -1.52 -1.20; C -2.67 1.52 -1.20; C 0.02 3.08 -1.20; C 0.02 -3.08 -1.20; C 2.66 -1.55 -1.20; C 2.66 1.55 -1.20; W -1.72 2.98 0.01; W -1.72 -2.98 0.01; W 3.44 0.00 0.01; C 0.00 0.00 -3.47", "each Wyckoff site's energy over the lowest, with the quicker settings, eV": [["1a", 0.0], ["2d", 0.91]]}}, "added, as an interstitial": {"solution energy, eV": {"r²SCAN": 4.75, "PBEsol": 4.63, "RPBE": 4.67, "optB86b-vdW": 4.44}, "agreement": "r²SCAN, PBEsol, RPBE and optB86b-vdW put it from 4.44 to 4.75 eV, a spread of 7% of r²SCAN's value.", "in r²SCAN": {"form": "The guest lies off the sites, 2.11 Å from the nearest.", "guest's nearest atoms' distances, Å": {"C": [2.16, 2.16], "W": [2.45, 2.45, 2.45, 2.45, 2.45, 2.45]}, "guest's Bader charge, e": 1.8, "guest's Bader volume, Å³": 5.3, "guest's moment, μB": 0.0, "relaxation volume, Å³": 12.5, "atoms around the guest (x y z from it, Å)": "C 0.00 0.00 2.16; C 0.00 0.00 -2.16; W 1.03 1.78 1.34; W -1.03 1.78 -1.34; W 2.05 0.00 -1.34; W -2.05 0.00 1.34; W 1.02 -1.78 1.34; W -1.03 -1.78 -1.34; C 0.00 3.05 0.00; C 2.64 1.52 0.00; C -2.64 1.52 0.00; C 2.64 -1.53 0.00; C -2.64 -1.53 0.00; C 0.00 -3.05 0.00", "strain energy of the fixed cell, eV": 0.13}}}, "compared": {"W-rich": {"lowest of these sites": {"r²SCAN": "W site", "PBEsol": "W site", "RPBE": "W site", "optB86b-vdW": "W site"}, "each route's highest saddle over the guest on its lowest site, eV": {"as an interstitial": {"r²SCAN": 5.62, "PBEsol": 5.48, "RPBE": 5.47, "optB86b-vdW": 5.3}, "by W vacancies": {"r²SCAN": 4.08, "PBEsol": 4.56, "RPBE": 4.0, "optB86b-vdW": 4.28}}, "lowest of these routes": {"r²SCAN": "by W vacancies", "PBEsol": "by W vacancies", "RPBE": "by W vacancies", "optB86b-vdW": "by W vacancies"}}, "C-rich": {"lowest of these sites": {"r²SCAN": "W site", "PBEsol": "W site", "RPBE": "W site", "optB86b-vdW": "W site"}, "each route's highest saddle over the guest on its lowest site, eV": {"as an interstitial": {"r²SCAN": 5.66, "PBEsol": 5.58, "RPBE": 5.52, "optB86b-vdW": 5.38}, "by W vacancies": {"r²SCAN": 4.04, "PBEsol": 4.45, "RPBE": 3.95, "optB86b-vdW": 4.21}}, "lowest of these routes": {"r²SCAN": "by W vacancies", "PBEsol": "by W vacancies", "RPBE": "by W vacancies", "optB86b-vdW": "by W vacancies"}}}, "run_times": ["r²SCAN relaxation of the perfect supercell, in our DFT code (108 atoms): 67 s on 16 vCPUs (AMD EPYC).", "r²SCAN single points at the full cutoff, on the fine mesh with a search for lower electronic states, and on the coarse mesh, in our DFT code, 6 runs (108 to 109 atoms): 351 to 467 s each on 32 vCPUs (AMD EPYC, Intel Xeon).", "single points in PBEsol, RPBE, optB86b-vdW, in our DFT code, 4 runs (108 to 109 atoms): 124 to 466 s each on 8 vCPUs (AMD EPYC, Intel Xeon).", "relaxations of a reference crystal or molecule in each functional, in our DFT code, 8 runs (1 to 9 atoms): 4 to 70 s each on 8 vCPUs (AMD EPYC).", "a search for single sites' forms with the learned potential PET-OMat-S 1.0, which only proposes structures, 2 runs (108 atoms): 53 to 237 s each on 4 vCPUs (AMD EPYC, Intel Xeon).", "r²SCAN relaxations of one site, in our DFT code, 2 runs (108 atoms): 102 to 397 s each on 8 vCPUs (AMD EPYC).", "a search for forms and paths with the learned potential PET-OMat-S 1.0, which only proposes structures (109 atoms): 1,729 s on 8 vCPUs (AMD EPYC).", "a stretch of the search for the lowest path, which is many r²SCAN relaxations and elastic bands, in our DFT code, 2 runs (109 atoms): 626 to 4,453 s each on 16 vCPUs (Intel Xeon).", "single points in HSE06, in our DFT code (109 atoms): 45 s on one H200."]}